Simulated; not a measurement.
{"formula": "Ba6Ni25S27", "space_group": "Pm-3m", "property": "electric field gradients and quadrupole couplings", "method": {"name": "r²SCAN", "program": "our DFT code", "known_error": "In our tests on 74 crystals, none a known magnet or with a U, 83 quadrupole couplings lay typically 10% from the measured ones, but small ones can be far off, and in four salts with nearly degenerate d orbitals Fe's Mössbauer splittings were mostly 1.6 to 3 times too large."}, "notes": ["The gradients are for atoms at rest. Vzz is the tensor's principal value of largest size. A coupling is the size of eQVzz/h, for the isotope's tabulated quadrupole moment Q (Stone, IAEA, INDC(NDS)-0833, 2021). A site's number counts its element's sites in the structure's order.", "The gradients are those of the magnetic state, whose order, uneven filling of the orbitals or slight distortion can give a site a gradient or an asymmetry that the structure's symmetry forbids. Where it makes a site's atoms differ, the largest is given. An NQR line leaves out the hyperfine field of that order, which would split it.", "The remaining notes are on the crystal's structure and ground state.", "r²SCAN can give a metal moments that are too large, or that the real one lacks, and can choose the wrong order."], "caution": "Some of these results are doubtful; see the notes after them.", "structure": {"cell": {"a": 10.02}, "sites": [["Ba", "6e", 0.3054, 0, 0], ["Ni", "1b", 0.5, 0.5, 0.5], ["Ni", "24m", 0.366, 0.366, 0.1404], ["S", "1a", 0, 0, 0], ["S", "6f", 0.2567, 0.5, 0.5], ["S", "8g", 0.2225, 0.2225, 0.2225], ["S", "12h", 0.2636, 0.5, 0]], "relaxed_in": "r²SCAN", "starting_structure": "a measured one from the Crystallography Open Database"}, "values": {"sites": {"Ba": {"Vzz_1e21_V_per_m2": -3.11, "asymmetry": 0.0, "isotope": "137Ba", "quadrupole_coupling_size_MHz": 17.7, "highest_NQR_line_MHz": 8.86}, "Ni1": {"Vzz_1e21_V_per_m2": 0.0}, "Ni2": {"Vzz_1e21_V_per_m2": -10.3, "asymmetry": 0.13, "isotope": "61Ni", "quadrupole_coupling_size_MHz": 40.3, "highest_NQR_line_MHz": 20.2}, "S1": {"Vzz_1e21_V_per_m2": 0.0}, "S2": {"Vzz_1e21_V_per_m2": 0.63, "asymmetry": 0.0, "Vzz_axis": "along ⟨100⟩ (towards a neighbouring Ni)", "isotope": "33S", "quadrupole_coupling_size_MHz": 1.05, "highest_NQR_line_MHz": 0.524}, "S3": {"Vzz_1e21_V_per_m2": -2.73, "asymmetry": 0.0, "Vzz_axis": "along ⟨111⟩", "isotope": "33S", "quadrupole_coupling_size_MHz": 4.57, "highest_NQR_line_MHz": 2.29}, "S4": {"Vzz_1e21_V_per_m2": -6.24, "asymmetry": 0.34, "Vzz_axis": "along ⟨100⟩", "isotope": "33S", "quadrupole_coupling_size_MHz": 10.5, "highest_NQR_line_MHz": 5.34}}}, "ground_state": {"method": "r²SCAN", "program": "our DFT code", "energy_above_hull_meV_per_atom": 41, "magnetic_order": "ferrimagnetic", "kind_of_order_is_decided_in_this_method": false}, "notes_on_the_results": {"notes": ["The gradient at Ni2 is less sure than the known error says. In our repeats of gradients over 0.3 × 10²¹ V/m² that passed our other checks, our DFT code's and VASP's sizes differed by over a quarter at 17 of 48 sites of Ni and 12 of 44 of Ir, against 4% of all others.", "At Ba and Ni2, a coarser mesh of k-points may change the gradient by up to a quarter, or by 0.04 × 10²¹ V/m² where it is small.", "The remaining notes are on the crystal's structure and ground state.", "The magnetic order is undecided, since the lowest states are too close to rank with confidence."]}, "run_times": {"this_property": ["Our DFT code, r²SCAN single point with electric field gradients, 2 runs (58 atoms, spin-polarised): 12 min (54 k-points) and 18 min (5×5×5 k-mesh) on 32 vCPUs.", "Our DFT code, r²SCAN single point with electric field gradients (58 atoms, 5×5×5 k-mesh, spin-polarised): 3.3 min on 16 vCPUs (AMD EPYC).", "Our DFT code, r²SCAN single point (58 atoms, 128 k-points, spin-polarised): 6.7 min on 32 vCPUs (Intel Xeon).", "Our DFT code, r²SCAN single point (58 atoms, 128 k-points, spin-polarised): 13 min on 16 vCPUs (AMD EPYC).", "Together these used 24 vCPU-hours."]}}